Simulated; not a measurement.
{"formula": "La2SbSe5", "space_group": "Pbam", "property": "optical response and colour of a metal", "method": {"name": "r²SCAN+rVV10", "program": "dft", "known_error": "In our tests on 21 metals, its reflectance near 633 nm missed the measured one by 4 percentage points in the median, but by 19 to 28 in copper, TiN and AuAl₂, and in an earlier test by 38 in VN."}, "notes": ["The spectrum is that of independent particles, without local fields or spin–orbit coupling. The free electrons' damping isn't calculated, but taken as 0.1 eV. The transitions between bands are smeared by 0.1 eV, and their lifetimes, which would smooth peaks and dips, are left out.", "A reflectance is a flat surface's at normal incidence, and the colour is that of its mirror reflection in daylight. They and ε are means over polarisations. The film is free-standing and has that mean ε, and the sunlight is AM1.5G. The sphere is far smaller than the wavelength, and a value for a range is a mean over photon energy. The dip is the lowest clear local minimum from 390 to 750 nm, and its place is only rough.", "r²SCAN+rVV10 misplaces the f levels of La, so the transitions from or to them are unreliable.", "The lowest plasmon is taken as the first energy at which ε₁ rises through zero with an ε₂ under 2, or under 5 if that zero is sharp. The strongest peak of energy loss can lie far higher. Over 8 eV ε₁ often grazes zero, so the plasmon can be many eV wide, and another zero could have counted. Its energy hasn't been tested against measurement."], "values": {"unscreened_plasma_energy_of_free_electrons_eV": 2.05, "least_unscreened_plasma_energy_over_polarisations_eV": 1.18, "polarisation_of_plasmon_and_onset": "along c", "lowest_plasmon_eV": 16.19, "interband_onset_eV": null, "reflectance_percent": {"450 nm": 35, "550 nm": 40, "633 nm": 38, "650 nm": 37}, "permittivity_at_633_nm": {"ε1": 14, "ε2": 8.2}, "dip_in_reflectance": {"wavelength_nm": 440, "reflectance_percent": 35}, "interband_ε2": {"0.5 eV": 2.9, "0.75 eV": 2.9, "1 eV": 3.8, "1.25 eV": 7.1, "1.5 eV": 5.5, "2 eV": 8.6, "3 eV": 9.6, "5 eV": 11}, "colour_CIELAB": {"L*": 69, "a*": -3, "b*": 4, "C*": 5}, "sunlight_absorbed_by_an_opaque_piece_percent": 64, "daylight_through_a_10_nm_film_percent": 35, "width_of_hyperbolic_range_eV": 0.24, "absorption_of_a_small_sphere_in_water_um2_per_um3": {"400 to 700 nm": 8.9, "700 to 1350 nm": 3.1}, "mean_interband_ε2_from_800_to_2500_nm": 4.5}, "structure": {"cell": {"a": 8.068, "b": 11.865, "c": 4.3}, "sites": [["La", "4g", 0.0742, 0.3302, 0], ["Sb", "2b", 0, 0, 0.5], ["Se", "2d", 0, 0.5, 0.5], ["Se", "4g", 0.1971, 0.0666, 0], ["Se", "4h", 0.149, 0.7905, 0.5]], "relaxed_in": "r²SCAN+rVV10", "starting_structure": "a calculated one from the Alexandria database"}, "ground_state": {"method": "r²SCAN+rVV10", "program": "dft", "energy_above_hull_meV_per_atom": 8, "magnetic_order": "none"}, "notes_on_the_results": {"notes": ["The free electrons' plasma energy is 2.05 eV (1.9 along a, 1.2 along b and 2.8 along c). The plasmon is given for light polarised along c, where the crystal conducts best. That polarisation's ε₁ first rises through zero at 0.70 eV, but with an ε₂ of 4.3 that is too damped to count as a plasmon. With such a loss a zero counts only if its width is under a fifth of its energy, and this one's width is 0.18 eV, which depends on the assumed damping. The lowest zero that is sharp, or has little loss, is the plasmon at 16.19 eV.", "Up to 8 eV, the mean ε₂ of the transitions between bands has local peaks of 7.4 at 1.3 eV, 12 at 2.4 eV, 13 at 3.8 eV and 13 at 4.5 eV. For light polarised along c, the ε₂ of the transitions between bands is already over 1 at 0.3 eV, the lowest energy that is looked at, so no onset is given. A clear window, in which it stays under 1 just above the plasmon, is looked for only where the plasmon lies under 5 eV.", "At 633 nm, depending on the polarisation, it reflects 36% along a, 38% along b and 40% along c, a contrast of 4 points.", "Between 0.5 and 5 eV, a small sphere of it in water absorbs with its most prominent peak at 0.64 eV, where its cross-section for each volume is 6.0 μm² per μm³ and ε is −3.2 + 4.7i for the polarisation that absorbs most. By 5 eV that cross-section has risen further, to 44. The sphere's plasmon needs ε₁ near −3.5 and a small ε₂.", "From 0.37 eV to 0.61 eV the crystal is hyperbolic: ε₁ is negative for one polarisation and positive for another, and in both larger in size than ε₂. The loss matters least at 0.42 eV, where ε is −2.1 + 12i along a, 5.2 + 2.0i along b and −28 + 11i along c. Its lower end is set by the positive ε₁, and just beyond it ε is 2.5 + 3.0i along b. Its upper end is set by the negative ε₁, and just beyond it ε is −4.5 + 4.9i along c."]}, "run_times": {"this_property": ["r²SCAN+rVV10 single point with independent-particle optics (16 atoms, 144 k-points, 72-point k-mesh for the optics, 279 bands, k·p interpolation between the k-points): 4.0 min on 4 vCPUs (AMD EPYC)."]}}